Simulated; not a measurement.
{"film": "amorphous Ga₂O₃", "defect": "none", "method": "Plane-wave PAW DFT in VASP 6.6.1, with the potentials In_d, Ga_d_GW, Zn, O and H, at 450 eV, in a periodic amorphous cell of about 72 metal atoms, made self-consistent at the one k-point (¼, ¼, ¼). Each run begins with a rough one in PBEsol, which in a charged cell gives a BRMIX warning, as it starts from neutral atoms. Every run is a single point at a structure that r²SCAN relaxed in our DFT code, in a cell that a learned potential had quenched. r²SCAN and LAK are meta-GGAs, and HSE06 is a screened hybrid. A quadrupole coupling, as NMR sees it, is C_Q = eQV_zz/h, where V_zz is the largest principal value in size of the electric field gradient at the nucleus, with the atoms at rest and no spin. η is that tensor's asymmetry, from 0 to 1, and near 1 the sign of C_Q means little. Q is 2.85783 for ²H, −25.58 for ¹⁷O, 772 for ¹¹⁵In, 107 for ⁷¹Ga and 122 for ⁶⁷Zn, in mb (Pyykkö, Mol. Phys. 116, 1328, 2018), the last good to 8%. The cores are frozen, so their polarisation is left out. Semicore r²SCAN frees the s and p shells under the metals' d shells, with their _sv_GW potentials at 520 eV. In, Ga and Zn count as bonded to O within 2.65, 2.35 and 2.5 Å, and to H within 2.45, 2.2 and 2.25, and H to O within 1.3.", "film's_making": "The film is modelled by 8 cubic, periodic and stoichiometric cells of 180 atoms, with no surface and no hydrogen of their own. A learned potential cooled each from a melt, at 10 K/ps from 1,900 to 700 K, at no pressure. r²SCAN relaxed the cells to zero pressure, though a cube keeps a shear stress of about 1 GPa, and aged them: it put a vacancy (neutral, and +2) or a proton at each O, or a hydride beside each metal atom, relaxed, undid that and relaxed again, and kept any form that was over 0.04 eV lower with no O–O or metal–metal bond. A wider search can still find lower ones. A sputtered or ALD film isn't made so, and its structure may differ.", "known_errors": "Against PySCF's r²SCAN with all electrons in 11 small molecules, the gradients at In, Ga and Zn were on average 10 to 12% too small with the usual potentials, and 2 to 4% with semicore ones, which free the next s and p shells. With either they were about 4% too small at O, and 3% too large at H. In four cells of amorphous InGaZnO₄, semicore potentials raised In's by 10%, Ga's by 9% and Zn's by 4%. No value here is corrected for that. In five defects' cells with the usual potentials, a cutoff of 600 eV or four k-points moved an element's in r²SCAN by under 1% on average. No larger cell was tried, and no second code has repeated a film.", "lab_check": "Against seven measured couplings of Zn, Ga and O in crystalline oxides and hydroxides, r²SCAN's median miss was 20%, which misses our bar of 15%, LAK's 20% and HSE06's 18%. r²SCAN's were 20 to 26% too small at three Ga, 43% at the one Zn, and up to 17% too large at three O. With semicore potentials, which we tried afterwards, its median miss was 18%. We found none at In or H, or in a film.", "summary_of": "Quadrupole couplings", "density_g/cm³": 5.26, "cells": 8, "the mean size of ¹⁷O's C_Q over a cell's atoms, in MHz": {"values": 8, "mean": {"r²SCAN": 5.13, "LAK": 4.82, "HSE06": 5.29, "semicore r²SCAN": 5.15}, "standard_deviation": {"r²SCAN": 0.09, "LAK": 0.09, "HSE06": 0.09, "semicore r²SCAN": 0.09}, "least": {"r²SCAN": 4.98, "LAK": 4.68, "HSE06": 5.14, "semicore r²SCAN": 5.0}, "most": {"r²SCAN": 5.27, "LAK": 4.97, "HSE06": 5.43, "semicore r²SCAN": 5.29}}, "the mean size of ⁷¹Ga's C_Q over a cell's atoms, in MHz": {"values": 8, "mean": {"r²SCAN": 16.6, "LAK": 16.7, "HSE06": 17.2, "semicore r²SCAN": 18.0}, "standard_deviation": {"r²SCAN": 0.5, "LAK": 0.5, "HSE06": 0.5, "semicore r²SCAN": 0.5}, "least": {"r²SCAN": 16.0, "LAK": 16.1, "HSE06": 16.6, "semicore r²SCAN": 17.4}, "most": {"r²SCAN": 17.3, "LAK": 17.4, "HSE06": 17.8, "semicore r²SCAN": 18.8}}}